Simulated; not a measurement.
{"formula": "Sc4CoNi", "space_group": "C2/c", "property": "electric field gradients and quadrupole couplings", "method": {"name": "r²SCAN", "program": "our DFT code", "known_error": "In our tests on 74 crystals, none a known magnet or with a U, 83 quadrupole couplings lay typically 10% from the measured ones, but small ones can be far off, and in four salts with nearly degenerate d orbitals Fe's Mössbauer splittings were mostly 1.6 to 3 times too large."}, "notes": ["The gradients are for atoms at rest. Vzz is the tensor's principal value of largest size. A coupling is the size of eQVzz/h, for the isotope's tabulated quadrupole moment Q (Stone, IAEA, INDC(NDS)-0833, 2021). A site's number counts its element's sites in the structure's order.", "The gradient at Ni is less sure than the known error says. In our repeats of gradients over 0.3 × 10²¹ V/m² that passed our other checks, our DFT code's and VASP's sizes differed by over a quarter at 17 of 48 sites of Ni and 12 of 44 of Ir, against 4% of all others.", "The gradients are those of the magnetic state, whose order, uneven filling of the orbitals or slight distortion can give a site a gradient or an asymmetry that the structure's symmetry forbids. Where it makes a site's atoms differ, the largest is given. An NQR line leaves out the hyperfine field of that order, which would split it.", "The remaining notes are on the crystal's structure and ground state.", "r²SCAN puts the magnetic metals Cr, Fe and Co too low in energy beside many of their compounds, so one that has been made can seem unstable, most of all where that element is among its competing phases.", "r²SCAN can give a metal moments that are too large, or that the real one lacks, and can choose the wrong order."], "caution": "Some of these results are doubtful; see the notes after them.", "structure": {"cell": {"a": 8.113, "b": 12.029, "c": 5.646, "beta": 122.91}, "sites": [["Sc", "8f", 0.1284, 0.1761, 0.1001], ["Sc", "8f", 0.1992, 0.4355, 0.273], ["Co", "4e", 0, 0.9998, 0.25], ["Ni", "4e", 0, 0.6366, 0.25]], "relaxed_in": "r²SCAN", "starting_structure": "a calculated one from the Alexandria database"}, "values": {"sites": {"Sc1": {"Vzz_1e21_V_per_m2": -1.82, "asymmetry": 0.34, "Vzz_axis": "towards a neighbouring Co", "isotope": "45Sc", "quadrupole_coupling_size_MHz": 9.66, "highest_NQR_line_MHz": 2.05}, "Sc2": {"Vzz_1e21_V_per_m2": -3.19, "asymmetry": 0.84, "Vzz_axis": "towards a neighbouring Ni", "isotope": "45Sc", "quadrupole_coupling_size_MHz": 17.0, "highest_NQR_line_MHz": 3.36}, "Co": {"Vzz_1e21_V_per_m2": -2.69, "asymmetry": 0.48, "isotope": "59Co", "quadrupole_coupling_size_MHz": 27.4, "highest_NQR_line_MHz": 5.72}, "Ni": {"Vzz_1e21_V_per_m2": 3.05, "asymmetry": 0.84, "isotope": "61Ni", "quadrupole_coupling_size_MHz": 12.0, "highest_NQR_line_MHz": 6.64}}}, "ground_state": {"method": "r²SCAN", "program": "our DFT code", "energy_above_hull_meV_per_atom": 67, "magnetic_order": "antiferromagnetic"}, "notes_on_the_results": {"notes": ["At Co and Ni, a coarser mesh of k-points may change the gradient by up to a quarter, or by 0.04 × 10²¹ V/m² where it is small.", "Where the asymmetry is near 1, Vzz's sign and axis say little."]}, "run_times": {"this_property": ["Our DFT code, r²SCAN single point with electric field gradients, 2 runs (24 atoms, spin-polarised): 5.6 min (210 k-points) and 11 min (432 k-points) on 16 vCPUs (AMD EPYC)."]}}